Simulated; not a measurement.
{"formula": "Rb3WF8", "space_group": "Cmc2_1", "property": "band gap", "method": {"name": "HSE06, without phonons or spin–orbit coupling", "program": "dft", "known_error": "In our one test on a magnet of a 4d or 5d metal HSE06's gap was about 2 eV wider than the measured one, and in 44 magnetic insulators of 3d metals it missed by 0.7 eV on average."}, "notes": ["The least direct gap is taken within one spin.", "Spin–orbit coupling, which is left out, may change this gap.", "An atomic sphere holds only a third to three quarters of a 4d or 5d ion's spin.", "Coordinates of k are in the reciprocal axes of the conventional cell.", "The remaining notes are on the crystal's structure and ground state.", "The gap in r²SCAN+U may be too narrow, but a U on Mo or W can also open a gap in a crystal that is really a metal.", "The magnetic orders were compared without spin–orbit coupling, which is strong on W, and can change which is lowest.", "r²SCAN+U can choose the wrong magnetic order, or give one to a crystal that really has none.", "A U can give moments to a compound with one d electron that really has none, as it does the metal SrVO₃, and VO₂, whose ions really pair.", "With a U, an order of the d orbitals can distort a crystal far more than it really does."], "caution": "The crystal's structure or ground state is in some doubt; see the notes after the results.", "values": {"band_gap_eV": 2.04, "gap_type": "indirect", "valence_top_at": "zone-boundary point k = (0, 1, 0)", "conduction_bottom_at": "zone-boundary point k = (0, 0, 0.5)", "least_direct_gap_eV": 2.07, "least_direct_gap_at": "zone-boundary point k = (0, 1, 0.5)", "band_gap_with_spin_orbit_eV": null, "sizes_of_the_largest_moments_within_atomic_spheres_μB": {"W": 0.48}}, "structure": {"cell": {"a": 8.601, "b": 14.736, "c": 6.546}, "sites": [["Rb", "4a", 0, 0.1573, 0], ["Rb", "8b", 0.2321, 0.078, 0.4962], ["W", "4a", 0, 0.3359, 0.5035], ["F", "4a", 0, 0.0003, 0.7421], ["F", "4a", 0, 0.2063, 0.4271], ["F", "4a", 0, 0.3388, 0.2055], ["F", "4a", 0, 0.44, 0.6883], ["F", "8b", 0.1453, 0.2831, 0.699], ["F", "8b", 0.1944, 0.3951, 0.4219]], "relaxed_in": "r²SCAN+U (U = 3 eV on W)", "starting_structure": "a guess, made by putting other elements into another crystal's structure, and relaxing or resizing it with learned potentials"}, "ground_state": {"method": "r²SCAN+U", "program": "dft", "energy_above_hull_meV_per_atom": 0, "band_gap_eV": 2.03, "band_gap_with_spin_orbit_eV": 2.02, "magnetic_order": "ferromagnetic", "kind_of_order_is_decided_in_this_method": false}, "notes_on_the_results": {"notes": ["Both edges belong to the majority spin.", "HSE06 with spin–orbit coupling isn't set up here for magnets. The change that the coupling makes in r²SCAN+U would leave a gap of 2.02 eV, but what it does to this partly filled shell there needn't hold in HSE06.", "The remaining notes are on the crystal's structure and ground state.", "The crystal's relaxation began in space group P6_3mc with 24 atoms in the primitive cell, and didn't keep that symmetry.", "The magnetic order is undecided, since the lowest states are too close to rank with confidence."]}, "run_times": {"this_property": ["HSE06 single point with band energies (24 atoms, 36 k-points, bands at 4 k-points, spin-polarised): 64 s on 16 vCPUs (AMD EPYC).", "HSE06 single point with band energies (24 atoms, 36 k-points, bands at 4 k-points, spin-polarised): 77 s on 32 vCPUs (Intel Xeon).", "PBEsol+U single point, 2 runs (24 atoms, 9 k-points, spin-polarised): 12 to 13 s each on 4 vCPUs (AMD EPYC).", "PBEsol+U search for the lowest filling of the orbitals (24 atoms, 9 k-points, spin-polarised, light settings): 1.8 min on 4 vCPUs (AMD EPYC).", "Together these used 67 vCPU-minutes."]}}